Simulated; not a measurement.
{"formula": "KI", "space_group": "Fm-3m", "property": "relaxed structure and ground state", "method": {"name": "optB86b-vdW", "program": "VASP 6.6.1", "in_general": "The crystal is relaxed with density functional theory in VASP, a plane-wave PAW code, using optB86b-vdW, a nonlocal van der Waals functional, with spin. DFT starts from a learned potential's guess (PET-MAD or PET-OMat) where that lies near the starting structure, and from the starting structure too where the guess goes far. A few collinear magnetic orders are tried wherever a moment survives, and the relaxation keeps the starting symmetry unless such an order lowers it. All this is at 0 K, for perfectly ordered crystals, without zero-point energy, spin–orbit coupling or a Hubbard U. VASP gives the energies, forces and stresses, and our own optimiser moves the atoms and the cell, with the stress corrected for the finite cutoff.", "caveats": ["Spin–orbit coupling, which is left out, may narrow this gap. In our tests on 207 iodides, pooled over methods from PBE and r²SCAN to hybrids and G₀W₀, it took 0.2 eV off the gap in the median, and up to 0.5."]}, "structure": {"cell": {"a": 7.014}, "sites": [["K", "4a", 0, 0, 0], ["I", "4b", 0.5, 0.5, 0.5]], "relaxed_in": "optB86b-vdW", "starting_structure": "a measured one from the Crystallography Open Database", "before_relaxation": {"space_group": "Fm-3m", "cell": {"a": 7.049}, "sites": [["K", "4a", 0, 0, 0], ["I", "4b", 0.5, 0.5, 0.5]]}}, "values": {"volume_Å3_per_atom": 43.14, "density_g_per_cm3": 3.19, "formation_energy_eV_per_atom": -1.54, "band_gap_eV": 3.96, "least_direct_gap_eV": 3.96, "magnetic_order": "none"}, "measured": ["Measured at an unlisted temperature: a = 7.066 Å (Wyckoff, Crystal Structures, volume 1, 1963; COD 9008654). The relaxed volume is 2.2% smaller.", "The calculation began from the structure of COD 9009735 (the Crystallography Open Database).", "That cell is probably in kX units, and so 0.2% too short, which makes its volume 0.6% too small."], "notes_on_the_results": {"notes": ["Relaxed KI: space group Fm-3m, 2 atoms in the primitive cell, 43.14 Å³ per atom, 3.19 g/cm³", "Neighbours: K has 6 I at 3.51 Å [KI₆ octahedron]. I has 6 K at 3.51 Å.", "Formation energy: −1.540 eV per atom, from bcc K (space group Im-3m) and solid I₂ (space group Cmce).", "Magnetism: no moments survive from a start with parallel spins.", "Band gap (optB86b-vdW): 3.96 eV, direct, at Γ. Spin–orbit coupling, which is left out, may narrow this gap. In our tests on 207 iodides, pooled over methods from PBE and r²SCAN to hybrids and G₀W₀, it took 0.2 eV off the gap in the median, and up to 0.5."]}, "run_times": {"this_calculation": ["VASP, optB86b-vdW single point (2 atoms, 4×4×4 k-mesh, spin-polarised, light settings): 10 s on 16 vCPUs (AMD EPYC).", "The learned potential PET-OMat, finite-difference Hessian to precondition DFT's relaxation, 2 runs (2 atoms): 10 to 11 s each on 4 vCPUs (AMD EPYC).", "VASP, optB86b-vdW relaxation, 2 runs (2 atoms, 3 steps): 23 s (4×4×4 k-mesh) and 29 s (6×6×6 k-mesh) on 16 vCPUs (AMD EPYC).", "VASP, optB86b-vdW single point with band energies (2 atoms, 5×5×5 k-mesh, bands at 49 k-points): 16 s on 16 vCPUs (AMD EPYC).", "Together these used 22 vCPU-minutes."]}}